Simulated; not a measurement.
{"formula": "YCoIrGe2", "space_group": "I-4m2", "property": "Mössbauer parameters", "of": {"nucleus": "193Ir"}, "method": {"name": "r²SCAN", "program": "dft", "known_error": "These runs use the DFT code's usual PAW data, as the ground state did."}, "notes": ["The hyperfine field rests on the calculated magnetic order, leaves out its orbital and dipolar parts, which can be as large, and isn't given as a value. It has hardly been tested at this nucleus, and may be several times off.", "Spin–orbit coupling is left out, which can move the gradients at and beside Ir. In our tests it moved some heavy elements' by next to nothing, and Bi's in Bi₂Se₃ by over half.", "The gradients are those of the magnetic state, whose order, uneven filling of the orbitals or slight distortion can give a site a gradient or an asymmetry that the structure's symmetry forbids.", "The remaining notes are on the crystal's structure and ground state.", "r²SCAN puts the magnetic metals Cr, Fe and Co too low in energy beside many of their compounds, so one that has been made can seem unstable, most of all where that element is among its competing phases."], "caution": "The crystal's structure or ground state is in some doubt; see the notes after the results.", "structure": {"cell": {"a": 4.042, "c": 10.228}, "sites": [["Y", "2a", 0, 0, 0], ["Co", "2c", 0, 0.5, 0.25], ["Ir", "2d", 0, 0.5, 0.75], ["Ge", "4e", 0, 0, 0.3767]], "relaxed_in": "r²SCAN", "starting_structure": "a calculated one from the Alexandria database"}, "values": {"sites": {"Ir": {"isomer_shift_mm_per_s": -0.14, "quadrupole_splitting_mm_per_s": -0.54, "Vzz_1e21_V_per_m2": -3.48, "asymmetry": 0.02, "Vzz_axis": "along c", "contact_hyperfine_field_T": null}}}, "ground_state": {"method": "r²SCAN", "program": "dft", "energy_above_hull_meV_per_atom": 23, "magnetic_order": "antiferromagnetic"}, "notes_on_the_results": {"notes": ["The parameters are for atoms at rest. Velocities are for the γ ray of 73 keV. The splitting has the sign of eQVzz, for the ground level's tabulated quadrupole moment Q of +751 mb (Stone, IAEA, INDC(NDS)-0833, 2021).", "At Ir the calculation gives a contact hyperfine field of size 3.1 T.", "By Löwdin's projections in the DFT code, Ir's d orbitals hold 8.13 electrons, and dxy + dx²−y² − (dxz + dyz)/2 − dz² is −0.07, with z along the axis of Vzz. These counts move charge from anions to cations, so they compare only between sites with like neighbours, and to about 0.03 electron. A positive imbalance makes Vzz more positive, but uneven p orbitals, which aren't counted, often outweigh it.", "The isomer shift is against Ir metal, from the density at the nucleus by a straight line that is fitted to the measured shifts of 7 sites. So few sites make the known error itself unsure, and five of them are complex ions, which we calculated in salts of our own choice.", "The remaining notes are on the crystal's structure and ground state.", "Only some starts reach its moments, and DFT often gives such a metal moments that the real one lacks, so this one's may not be real."]}, "run_times": {"this_property": ["r²SCAN single point with electric field gradients (10 atoms, 2,800 k-points, spin-polarised): 5.7 min on 16 vCPUs (Intel Xeon).", "r²SCAN single point with electric field gradients on a coarser k-mesh as a check (10 atoms, 1,152 k-points, spin-polarised): 2.0 min on 16 vCPUs (Intel Xeon).", "r²SCAN single point (10 atoms, 576 k-points, spin-polarised): 74 s on 16 vCPUs (AMD EPYC).", "Together these used 2.4 vCPU-hours."]}}